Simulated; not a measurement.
{"formula": "BaHf(BO3)2", "space_group": "R-3", "property": "infrared spectrum", "method": {"name": "r²SCAN, from the harmonic vibrations at Γ and the Born charges", "program": "dft", "known_error": "In our tests of r²SCAN on 200 measured infrared and Raman lines of 41 crystals, half of the frequencies were within 1.6% and nine in ten within 7%, soft ones worst, but no intensity was compared with a measurement."}, "notes": ["By symmetry, the optical modes are 4Ag + 4Eg, seen in Raman spectra alone; and 5Au + 5Eu, seen in infrared spectra alone.", "Only a few kinds of bond are examined in naming a mode's motion, so it may also stretch others.", "The lines are at their harmonic, transverse frequencies. Stability away from Γ wasn't calculated. Intensities are areas, averaged over directions and for a mole of the formula as it's written. A relative one has the largest as 100, and is null where symmetry forbids the line. Brackets give the direction of the field that is absorbed. Only the main shares of the kinetic energy are given.", "The values leave out spin–orbit coupling.", "The remaining notes are on the crystal's structure and ground state.", "The gap in r²SCAN is typically 20 to 30% too narrow, by our tests."], "values": {"infrared_active_lines": 10, "strongest_line_cm-1": 1238, "its_intensity_km_per_mol": 7122, "total_intensity_km_per_mol": 10432, "highest_polar_longitudinal_frequency_cm-1": 1406, "lines": [{"frequency_cm-1": 76, "symmetry": "Au (∥ c)", "relative_intensity": 2, "raman_active": false, "kinetic_energy": "Ba 51%, O 40%"}, {"frequency_cm-1": 88, "symmetry": "Eu (⊥ c)", "relative_intensity": 2, "raman_active": false, "kinetic_energy": "Ba 66%, Hf 21%"}, {"frequency_cm-1": 139, "symmetry": "Eg", "relative_intensity": null, "raman_active": true, "kinetic_energy": "O 90%", "motion": "shifts BO₃ groups"}, {"frequency_cm-1": 150, "symmetry": "Ag", "relative_intensity": null, "raman_active": true, "kinetic_energy": "O 98%", "motion": "turns BO₃ groups"}, {"frequency_cm-1": 188, "symmetry": "Au (∥ c)", "relative_intensity": 0, "raman_active": false, "kinetic_energy": "O 68%, Ba 17%", "motion": "turns BO₃ groups"}, {"frequency_cm-1": 205, "symmetry": "Eu (⊥ c)", "relative_intensity": 5, "raman_active": false, "kinetic_energy": "O 75%, Hf 19%"}, {"frequency_cm-1": 290, "symmetry": "Au (∥ c)", "relative_intensity": 7, "raman_active": false, "kinetic_energy": "O 51%, Hf 38%"}, {"frequency_cm-1": 294, "symmetry": "Eu (⊥ c)", "relative_intensity": 22, "raman_active": false, "kinetic_energy": "O 80%, Hf 17%"}, {"frequency_cm-1": 384, "symmetry": "Eg", "relative_intensity": null, "raman_active": true, "kinetic_energy": "O 96%", "motion": "turns BO₃ groups"}, {"frequency_cm-1": 385, "symmetry": "Ag", "relative_intensity": null, "raman_active": true, "kinetic_energy": "O 74%, B 26%", "motion": "shifts BO₃ groups"}, {"frequency_cm-1": 611, "symmetry": "Eu (⊥ c)", "relative_intensity": 2, "raman_active": false, "kinetic_energy": "O 87%", "motion": "bends BO₃ groups"}, {"frequency_cm-1": 632, "symmetry": "Eg", "relative_intensity": null, "raman_active": true, "kinetic_energy": "O 88%", "motion": "bends BO₃ groups"}, {"frequency_cm-1": 722, "symmetry": "Au (∥ c)", "relative_intensity": 5, "raman_active": false, "kinetic_energy": "B 81%, O 19%", "motion": "bends BO₃ groups"}, {"frequency_cm-1": 744, "symmetry": "Ag", "relative_intensity": null, "raman_active": true, "kinetic_energy": "B 72%, O 28%", "motion": "bends BO₃ groups"}, {"frequency_cm-1": 998, "symmetry": "Au (∥ c)", "relative_intensity": 2, "raman_active": false, "kinetic_energy": "O 99%", "motion": "stretches B–O symmetrically"}, {"frequency_cm-1": 1031, "symmetry": "Ag", "relative_intensity": null, "raman_active": true, "kinetic_energy": "O 100%", "motion": "stretches B–O symmetrically"}, {"frequency_cm-1": 1238, "symmetry": "Eu (⊥ c)", "relative_intensity": 100, "raman_active": false, "kinetic_energy": "B 75%, O 25%", "motion": "stretches B–O antisymmetrically"}, {"frequency_cm-1": 1263, "symmetry": "Eg", "relative_intensity": null, "raman_active": true, "kinetic_energy": "B 74%, O 26%", "motion": "stretches B–O antisymmetrically"}]}, "structure": {"cell": {"a": 5.163, "c": 16.93}, "sites": [["Ba", "3a", 0, 0, 0], ["Hf", "3b", 0, 0, 0.5], ["B", "6c", 0, 0, 0.2377], ["O", "18f", 0.0333, 0.4618, 0.9061]], "relaxed_in": "r²SCAN", "starting_structure": "a calculated one from the Alexandria database"}, "ground_state": {"method": "r²SCAN", "program": "dft", "energy_above_hull_meV_per_atom": 0, "magnetic_order": "none"}, "notes_on_the_results": {"notes": ["The Born charges, as means over directions and each element's atoms, are 2.76 for Ba, 5.13 for Hf, 2.38 for B and −2.11 for O. A line's dipole needn't follow from the mean Born charges, since their principal values run from 0.60 to 3.27 for B and from −3.43 to −1.15 for O."]}, "run_times": {"this_property": ["r²SCAN DFPT Γ-point phonons, permittivity and Born charges with their ground state (10 atoms, 81 k-points, further k-points of its own for the field's response): 21 s on 16 vCPUs (Intel Xeon)."]}}